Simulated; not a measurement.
{"formula": "Ba2CuO2Se", "space_group": "P4/mmm", "property": "a calculation that gave no result", "of": {"calculation": "the spins' linear response", "settings": {"transition": "Néel", "functional": "r2SCAN"}}, "method": {"name": "the spins' linear response, for the crystal as relaxed in r²SCAN", "program": "dft"}, "notes": ["The remaining notes are on the crystal's structure and ground state.", "r²SCAN binds monovalent Cu in oxides too weakly against divalent Cu and the metal, by about 0.1 eV for each Cu atom in our test against measurement. So it makes Cu₂O unstable against CuO and Cu, though the real one is stable.", "Without a U, r²SCAN can turn an insulating oxide or halide with moments into a metal."], "caution": "The crystal's structure or ground state is in some doubt; see the notes after the results.", "structure": {"cell": {"a": 4.022, "c": 7.464}, "sites": [["Ba", "2g", 0, 0, 0.2479], ["Cu", "1c", 0.5, 0.5, 0], ["O", "2f", 0, 0.5, 0], ["Se", "1d", 0.5, 0.5, 0.5]], "relaxed_in": "r²SCAN", "starting_structure": "a calculated one from the Materials Project"}, "ground_state": {"method": "r²SCAN", "program": "dft", "energy_above_hull_meV_per_atom": 18, "magnetic_order": "antiferromagnetic"}, "notes_on_the_results": {"notes": ["The calculation in r²SCAN gave no ordering temperature. The response couldn't be completed, as happens where a moment dies on the finer mesh or the state is unstable, so there are no values.", "The remaining notes are on the crystal's structure and ground state.", "Only some starts reach its moments, and DFT often gives such a metal moments that the real one lacks, so this one's may not be real."]}, "run_times": {"this_calculation": ["r²SCAN single point (12 atoms, 64 k-points, spin-polarised, light settings): 12 s on 4 vCPUs (AMD EPYC).", "r²SCAN single point with exchange couplings, stopped by an error (12 atoms, 432 k-points, spin-polarised): 79 s on 16 vCPUs (AMD EPYC).", "Together these used 22 vCPU-minutes."]}}